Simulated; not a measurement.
{"formula": "Hf5Si3", "space_group": "I4/mcm", "property": "Bader charges", "method": {"name": "r²SCAN, with Bader's analysis of the density", "program": "our DFT code", "known_error": "In our tests on over 100 crystals, our DFT code's and VASP's mean charges of an element differed by 0.01 e in the median, and by about 0.3 e at most, in perchlorates, where our DFT code's match a calculation with all the electrons."}, "notes": ["Sites are numbered by element in the order of the structure's list, and are given only where an element's atoms differ by 0.05 e or more.", "A Bader charge is not an oxidation state: in a salt it's usually smaller, and in an alloy it also counts how the atoms share the space.", "Our own script averages the atoms' charges, and gives any maximum of the density on a bond between two like atoms of a non-metal or metalloid to those atoms.", "Electrons between the atoms, as in an electride, count as an atom's unless the density has a maximum there.", "The values leave out spin–orbit coupling."], "structure": {"cell": {"a": 6.871, "c": 12.367}, "sites": [["Hf", "4c", 0, 0, 0], ["Hf", "16l", 0.1635, 0.6635, 0.149], ["Si", "4a", 0, 0, 0.25], ["Si", "8h", 0.37, 0.87, 0]], "relaxed_in": "r²SCAN", "starting_structure": "a calculated one from the Alexandria database"}, "values": {"mean_charges_e": {"Hf": 1.09, "Si": -1.82}, "charges_of_unlike_sites_e": {"Si1": -2.0, "Si2": -1.73}, "mean_basin_volumes_Å3": {"Hf": 16.1, "Si": 21.8}}, "ground_state": {"method": "r²SCAN", "program": "our DFT code", "energy_above_hull_meV_per_atom": 79, "magnetic_order": "none"}, "notes_on_the_results": {"notes": ["The remaining notes are on the crystal's structure and ground state.", "Another structure of this formula, one from the Materials Project in space group P6_3/mcm, lies 41 meV per atom below the crystal."]}, "run_times": {"this_property": ["Our DFT code, r²SCAN single point with Bader charges (16 atoms, 288 k-points): 81 s on 4 vCPUs (Intel Xeon)."]}}